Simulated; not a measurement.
{"material": "amorphous Si₇₉Sc₁₁Ti₁₀ oxide", "family": "silicate, aluminate and oxynitride glasses", "design": {"Al": 0, "Mg": 0, "Sr": 0, "La": 0, "Y": 0, "Sc": 11, "Ta": 0, "Ti": 10, "nitrogen": 0}, "nominal_atomic_percent": {"Si": 26.82, "Sc": 3.73, "Ti": 3.4, "O": 66.04}, "method": "A learned potential (a NEP fitted to r²SCAN) cooled 16 melts of about 399 atoms from 3972 K at 7 K/ps in LAMMPS. Anions were kept from pairing in the melts, and any percentage of N in the name is of the anions. The densities and neighbours are the potential's, at 300 K, over the 16 that stayed amorphous. The mean coordination counts the anions around a cation, which lie within 2.75 Å of Sc, 2.1 Å of Si and 2.55 Å of Ti. The neighbours are counted in the same way. The rest are means over small cells, which the potential quenched faster. r²SCAN in the DFT code relaxed the atoms without spin, in a cell whose volume the potential had set, and HSE06 was run on the result. A gap lies between a cell's highest filled and lowest empty levels at Γ, so tail and defect states count. The formation energy is from the elements' crystals and O₂ and N₂ molecules, with no correction. The quench is many orders of magnitude faster than any real melt's, and the glass has no hydrogen or pores, so a deposited film may be denser or lighter. This composition may crystallise or unmix when it is really melted.", "check_against_measurements": {"summary": "This method's density was compared with 56 measurements on bulk silicate, aluminate and oxynitride glasses, of which 23 were new after the potential's last refit. It was 4% low on average and 11% low at worst, in the only glass with Ta, and a change between two glasses was off by 3.7% (root mean square). Only one glass had Ti, and every one with nitrogen also had Mg, Sr, Sc, Y or La. The number density is the same quantity over the known mean mass, so it has the same errors. No deposited film was compared, and nor was any gap, formation energy or coordination number.", "properties": {"density": {"bar": "met", "least_change_taken_as_resolved": "8%"}, "number density": {"bar": "met", "least_change_taken_as_resolved": "8%"}}}, "density_g_per_cm3": {"mean": 2.338, "standard_error": 0.008}, "atoms_per_nm3": {"mean": 65.769, "standard_error": 0.225}, "mean_coordination": {"mean": 4.161, "standard_error": 0.01}, "formation_energy_ev_per_atom": {"mean": -3.004, "standard_error": 0.011}, "r2scan_gap_ev": {"mean": 3.635, "standard_error": 0.157}, "hse06_gap_ev": {"mean": 4.968, "standard_error": 0.168}, "each_glass_density_g_per_cm3": [2.35, 2.299, 2.355, 2.354, 2.351, 2.41, 2.339, 2.341, 2.291, 2.319, 2.3, 2.374, 2.326, 2.314, 2.306, 2.373], "neighbours": {"Sc": {"O": {"number": 5.08, "distance_angstrom": 2.128}}, "Si": {"O": {"number": 4.002, "distance_angstrom": 1.626}}, "Ti": {"O": {"number": 4.41, "distance_angstrom": 1.881}}}, "small_cells": {"asked": 6, "relaxed": 6, "with_hse06": 6, "whose_relaxation_ended_early": 0, "with_crystalline_order": 0}, "run_times": ["a learned potential's quench at 7 K/ps in LAMMPS, 4 melts to a run, 4 runs (398 to 400 atoms): 4,223 to 4,331 s each on 4 vCPUs (AMD EPYC).", "a learned potential's quench of 6 small cells in LAMMPS (80 atoms): 216 s on 4 vCPUs (AMD EPYC).", "r²SCAN relaxation, 6 runs (79 to 82 atoms): 36 to 82 s each on 16 vCPUs (AMD EPYC).", "r²SCAN single point, 6 runs (79 to 82 atoms): 6 to 10 s each on 16 vCPUs (AMD EPYC, Intel Xeon).", "HSE06 single point, 6 runs (79 to 82 atoms): 12 to 26 s each on 16 vCPUs (AMD EPYC, Intel Xeon)."]}